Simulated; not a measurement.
{"formula": "Mg2RhIrO8", "space_group": "Cmmm", "property": "lattice thermal conductivity", "of": {"temperature_K": 600}, "method": {"name": "the phonons' Boltzmann equation with three-phonon, four-phonon and isotope scattering but none by electrons or spins, and wave-like tunnelling between branches, on forces from r²SCAN", "program": "The DFT code, phono3py 4.13 and FourPhonon 1.3, with our own scripts for the force constants", "known_error": "In our test of r²SCAN near 300 K on 44 crystals that are bonded in three dimensions, it lay typically 13% above single crystals' measured values and 50% above polycrystals', and one in ten was off by a factor of 2. None of those was a metal or a magnet, or held hydrogen."}, "notes": ["Rh and Ir are ordered here on sites with like surroundings, over which a real sample may mix them at random. The conductivity is the ordered model's. Scattering by disorder is left out, so the disordered alloy's may be several times lower, above all where it mixes unlike masses.", "The conductivity is a mean over directions, for the perfect lattice as it is at 0 K, whether or not that survives to this temperature.", "The force constants were fitted to the forces in 118 randomly displaced supercells, without the long-range forces of Born charges, which need a gap.", "The forces are those of the ferromagnetic state that was calculated, at 0 K. Heat that the spins carry is left out, and so is their scattering of phonons. That scattering would lower the lattice's part, above all where the spins are disordered.", "In r²SCAN the crystal has no gap, or one of under 0.1 eV. Heat that electrons carry, which is most of a good metal's, is left out, and so is their scattering of phonons. In our test, InAs, InSb and black phosphorus, whose calculated gaps are under 0.1 eV, came within 13% of their measured conductivities. Cu, TiC and θ-TaN came within 15% of the lattice's part in published calculations that have that scattering, but W was 4 times as high. Al was about 2 to 3.5 times as high as published even without it. TiN, HfN, TaC and NbC, which were checked for their high values, were 4 to 9 times as high as published lattice parts.", "The strongest bonds set the cubic forces' share, which says little of a loosely held atom.", "The carriers' medians are weighted by the heat that each mode carries, and that of the free path needn't be the product of the other two. These medians follow whichever modes still carry the heat, so more scattering can raise them.", "The carriers' speed along a direction is only its part that way, and the figures that name no direction are of the mean.", "Branches are counted from the lowest at each wavevector.", "The phonons' mesh has 686 wavevectors, and a listed mode's share of the heat is that of all its equivalent wavevectors together. The modes nearest Γ also stand for the longer waves that the mesh misses, so their shares, and those of the lowest frequencies, depend on the mesh.", "Tunnelling between branches is in the conductivity, and is left out of the shares of the heat and of the medians.", "An element's sites are numbered in the order in which the structure lists them.", "The heat capacity and the diffusivity too are the vibrations' alone.", "The supercells' electrons are smeared by 0.2 eV, which weakens any anomaly that comes from the Fermi surface.", "Wavevectors q are in the reciprocal axes of the conventional cell.", "The values leave out spin–orbit coupling.", "The remaining notes are on the crystal's structure and ground state.", "Without a U, r²SCAN can turn an insulating oxide or halide with moments into a metal.", "The magnetic orders were compared without spin–orbit coupling, which is strong on Rh, and can change which is lowest.", "r²SCAN can give a metal moments that are too large, or that the real one lacks, and can choose the wrong order."], "caution": "The crystal's structure or ground state is in some doubt; see the notes after the results.", "structure": {"cell": {"a": 6.406, "b": 6.575, "c": 6.143}, "sites": [["Mg", "4k", 0, 0, 0.2458], ["Rh", "2b", 0.5, 0, 0], ["Ir", "2c", 0.5, 0, 0.5], ["O", "4g", 0.2116, 0, 0], ["O", "4h", 0.2158, 0, 0.5], ["O", "8n", 0, 0.3124, 0.2559]], "relaxed_in": "r²SCAN", "starting_structure": "a calculated one from the Alexandria database"}, "values": {"conductivity_W_per_m_K": 11, "conductivity_by_axis_W_per_m_K": {"a": 7.4, "b": 5.4, "c": 19}, "isotopically_pure_conductivity_W_per_m_K": 11, "conductivity_in_100_nm_grains_W_per_m_K": 7.9, "conductivity_by_axis_within_one_100_nm_grain_W_per_m_K": {"a": 5.4, "b": 3.7, "c": 14}, "frequency_below_which_heat_is_carried_in_100_nm_grains_cm-1": {"50%": 115, "90%": 246}, "percent_of_heat_by_the_lowest_three_branches_in_100_nm_grains": 67, "lattice_thermal_diffusivity_mm2_per_s": 3.1, "isochoric_heat_capacity_MJ_per_m3_K": 3.51, "heat_carriers": {"median_free_path_nm": 22, "median_speed_km_per_s": 3.5, "median_lifetime_ps": 5.4, "percent_of_heat_capacity_that_carries_half_the_heat": 1.9}, "heat_carriers_along_the_best_direction": {"median_speed_km_per_s": 3.4, "median_lifetime_ps": 4.6, "percent_of_heat_capacity_that_carries_half_the_heat": 1.5}, "heat_carriers_along_the_worst_direction": {"median_speed_km_per_s": 2.4, "median_lifetime_ps": 7.0, "percent_of_heat_capacity_that_carries_half_the_heat": 0.46}, "frequency_below_which_heat_is_carried_cm-1": {"50%": 92, "90%": 221}, "percent_of_heat_by_frequency_cm-1": {"0 to 50": 18, "50 to 100": 37, "100 to 150": 21, "150 to 200": 12, "200 to 250": 5, "250 to 300": 2, "over 300": 4}, "percent_of_heat_by_branch": {"1": 29, "2": 21, "3": 26, "4": 4, "5": 6, "6": 3, "7 to 36": 13}, "modes_that_carry_the_most_heat": [{"branch": 1, "at": "q = (0, 0, 1/7)", "equivalent_wavevectors": 2, "frequency_cm-1": 26, "speed_km_per_s": 3.4, "lifetime_ps": 130, "percent_of_heat": 2.7}, {"branch": 3, "at": "q = (0, 0, 1/7)", "equivalent_wavevectors": 2, "frequency_cm-1": 60, "speed_km_per_s": 7.7, "lifetime_ps": 23, "percent_of_heat": 2.5}, {"branch": 2, "at": "q = (0, 1/7, 0)", "equivalent_wavevectors": 2, "frequency_cm-1": 22, "speed_km_per_s": 2.9, "lifetime_ps": 160, "percent_of_heat": 2.3}, {"branch": 1, "at": "q = (1/7, 0, 1/7)", "equivalent_wavevectors": 4, "frequency_cm-1": 31, "speed_km_per_s": 3.3, "lifetime_ps": 72, "percent_of_heat": 2.2}, {"branch": 3, "at": "q = (0, 1/7, 1/7)", "equivalent_wavevectors": 4, "frequency_cm-1": 70, "speed_km_per_s": 6.7, "lifetime_ps": 16, "percent_of_heat": 2.0}, {"branch": 2, "at": "q = (1/7, 0, 1/7)", "equivalent_wavevectors": 4, "frequency_cm-1": 50, "speed_km_per_s": 4.4, "lifetime_ps": 27, "percent_of_heat": 1.5}, {"branch": 3, "at": "q = (1/7, 1/7, 0)", "equivalent_wavevectors": 4, "frequency_cm-1": 59, "speed_km_per_s": 6.1, "lifetime_ps": 14, "percent_of_heat": 1.4}, {"branch": 1, "at": "q = (1/7, 0, 0)", "equivalent_wavevectors": 2, "frequency_cm-1": 15, "speed_km_per_s": 2.1, "lifetime_ps": 160, "percent_of_heat": 1.1}], "heat_capacity_weighted_anharmonic_linewidth_percent_of_frequency": 2.8, "cubic_forces_at_classical_thermal_displacements_percent_of_harmonic": 21, "four_phonon_percent_of_heat_carrying_phonons_scattering": 10, "tunnelling_percent_of_conductivity": 4}, "ground_state": {"method": "r²SCAN", "program": "dft", "energy_above_hull_meV_per_atom": 100, "magnetic_order": "ferromagnetic", "kind_of_order_is_decided_in_this_method": false}, "notes_on_the_results": {"notes": ["The conductivity would be 11% higher without four-phonon scattering, and unchanged in the relaxation-time approximation.", "Our own correction for the longest sound waves, which phono3py's mesh samples poorly, gives 10% of the conductivity.", "The grains' walls are taken to scatter every phonon. The conductivity in grains includes 0.46 W/(m K) of tunnelling, which was calculated again with the walls' scattering added to the modes' widths. The values by axis within one grain include tunnelling.", "Tunnelling isn't calculated again for the mean values without four-phonon scattering and with one isotope of each element, but is held at 0.46 W/(m K).", "By the fitted force constants, the lowest optical mode at Γ is 119 cm⁻¹, with 100% of its kinetic energy on O (41% on O3 and 31% on O1); and the lowest mode of the waves that double the cell, at the zone-boundary point q = (1, 0, 0), is 61 cm⁻¹, moving the atoms mostly along a, with 47% of its kinetic energy on Ir, 21% on Rh, 19% on O and 13% on Mg. A mode can be low because its atoms are heavy, so these shares needn't show which atom is held most loosely.", "A separate calculation of its harmonic spectrum, by frozen waves, found no imaginary mode at its own wavevectors.", "The remaining notes are on the crystal's structure and ground state.", "The magnetic order is undecided, since the lowest states are too close to rank with confidence."]}, "run_times": {"this_property": ["Drawing of randomly displaced supercells: 2 s on 4 vCPUs (AMD EPYC).", "r²SCAN single point, 122 runs (spin-polarised): from 23 s (36 atoms, 48 k-points) to 3.2 min (60 atoms, 36 k-points) on 16 vCPUs, summing to 1.8 h.", "phono3py and FourPhonon, phonon Boltzmann transport with three-phonon scattering and randomly sampled four-phonon processes, after a fit of force constants to given forces (12 atoms, 686 three-phonon q-points): 3.9 min on 16 vCPUs (AMD EPYC).", "Together these used 30 vCPU-hours."]}}